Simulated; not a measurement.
{"property": "XPS core-level shifts at a defect", "host": "crystalline InGaZnO₄, with Ga and Zn ordered in rows", "formula": "InGaZnO4", "space_group": "P2/m", "defect": "Se on a site of O", "symbol": "Se_O(0)", "charge": 0, "series": ["Core-level shifts of the host's atoms around a guest on a site of O in crystalline InGaZnO₄, with Ga and Zn ordered in rows"], "method": "Every value is calculated by DFT, and not measured, in the plane-wave PAW program VASP 6.6.1. The cell has 168 sites, on a lattice from r²SCAN in our DFT code, with one mean-value k-point, a cutoff of 410 eV, a finer grid for the density than usual and the PAW files Ga_d_GW, In_d, O, Se_GW and Zn. The start is the lowest state of this charge in an earlier search of many sites, shapes and spins, in r²SCAN and HSE06. Its relaxation is in the meta-GGA r²SCAN, as a closed shell. That state's bonds, charges and core levels are used to choose at most three atoms, within 5.5 Å of the defect. On that structure, r²SCAN, the screened hybrid HSE06 and the GGA PBEsol give each one's binding energy as the difference of two total energies (ΔSCF), without and with a whole core hole. Its electron leaves the cell, the valence electrons relax, and the atoms and the other core electrons are held. The hole has no spin, and there is no spin–orbit coupling. Such an energy holds a constant of the PAW file, so only its shift is given, from a reference in the same supercell. Our own code aligns each cell with the perfect one by its far atoms' core levels, and takes out the potential of a charged defect's images, as Kumagai and Oba's point charges (Phys. Rev. B 89, 195205) in the crystal's calculated static permittivity. Bader charges are from critic2, with the smooth valence density summed in the whole density's basins, so they can differ from all-electron ones. The warm-ups start from neutral atoms' density, which in a charged cell draws a harmless warning from VASP's mixer (BRMIX).", "definitions": "A positive shift is to a higher binding energy. It's that between two peaks of one sample, with one Fermi level, in the limit of few defects. A defect that moves the Fermi level also moves all the peaks together, which isn't counted. A charged defect's own potential is counted, with no screening by free carriers or by a nearby defect of the other sign. The initial-state part is from the Kohn–Sham core level in the ground state, and the screening part is the rest, which is negative where the electrons screen the hole better than at the reference. The final state is the one that an SCF with a closed shell reached, and there are no satellites, widths or intensities. Few atoms lie beside a dilute defect, so a shift doesn't show that its peak could be seen. A small v is a vacancy.", "lab_check": "This method missed its lab check, whose mark was a mean miss of 25%. On 36 shifts of a host's atom with one or two known bonds changed, r²SCAN's mean miss was 0.63 eV, or 56% of the measured shifts' mean size (59% in HSE06 and 52% in PBEsol). Of the 34 that were measured at 0.3 eV or more, it gave 33 the right sign and 1 almost no shift, but it gave the smaller shift of Si–H in silicon the wrong sign. All are lines of O, C, Si, Ge or As, so no metal's line was checked, and none was measured at a lone defect in a bulk crystal. They are of the same bond at a surface, at an interface or in a film, where its strain, screening and charge differ. Our shift was too large in 13 of the 14 where our defect was charged (mostly O–H), and too small in 15 of the 22 where it was neutral. On 6 shifts between two forms of a guest, mostly in heavily doped or implanted samples, r²SCAN's mean miss was 2.55 eV (89%), with every sign right. Most of that miss is from two shifts in SiO₂ between forms of opposite charge, which it made about 2.5 times too large.", "known_error": "In our tests in r²SCAN, a cell about twice as large moved 35 shifts at 16 charged defects by a mean 0.02 eV (1.5% of their mean size) and at most 0.08, and 12 shifts at 6 neutral ones by a mean 0.04 eV (6%) and at most 0.15, at a deep defect in silicon. A cutoff of 600 eV with harder PAW files for the light elements moved 20 shifts by a mean 0.01 eV (0.7%). Like atoms' core levels in the perfect cells differ by up to 0.04 eV, and mostly by under 0.01, so a shift of under 0.1 eV means little. Searching 47 defects again, with three times the random moves, found a state that was over 0.1 eV lower at 5 of their 154 stable charges (3%), all in oxides.", "notes": ["Se's own line isn't given, as this defect is the reference for Se's other forms in this crystal."], "lines": [{"line": "In 3d", "atom": "In3", "which": "the In whose bonds the defect changes most, or one of several such, which is on or near a site of its own, 2.5 Å from the nearest part of the defect", "neighbours_in_r²SCAN": "5 O at 2.11 to 2.29 Å and 1 Se at 2.52 Å", "Bader_charge_in_r²SCAN_e": 1.83, "against": "the line of In on the same kind of site in the perfect crystal", "shift_eV": {"r²SCAN": -0.01, "HSE06": -0.03, "PBEsol": -0.01}, "shift_from_the_mean_line_of_all_its_sites_eV": {"r²SCAN": 0.01, "HSE06": 0.0, "PBEsol": 0.01}, "agreement_between_methods": "The three methods agree that it's within 0.1 eV of zero. They span 0.02 eV.", "parts_in_r²SCAN_eV": {"initial_state": 0.17, "screening": -0.18}, "alignment_and_images_included_in_r²SCAN_eV": 0.07, "reference_sites_in_r²SCAN": [{"share": 0.5, "neighbours": "6 O at 2.17 to 2.23 Å", "Bader_charge_e": 1.94, "shift_from_the_mean_eV": -0.03}, {"is_this_atom's": true, "share": 0.5, "neighbours": "6 O at 2.15 to 2.21 Å", "Bader_charge_e": 1.94, "shift_from_the_mean_eV": 0.03}]}, {"line": "O 1s", "atom": "O17", "which": "of the O at and around the defect, the one with the largest initial-state shift, which is on or near a site of its own, 4.2 Å from the nearest part of the defect", "neighbours_in_r²SCAN": "2 Ga at 1.90 to 1.92 Å and 2 Zn at 2.05 Å", "Bader_charge_in_r²SCAN_e": -1.31, "against": "the line of O on the same kind of site in the perfect crystal", "shift_eV": {"r²SCAN": 0.32, "HSE06": 0.33, "PBEsol": 0.31}, "shift_from_the_mean_line_of_all_its_sites_eV": {"r²SCAN": 0.39, "HSE06": 0.4, "PBEsol": 0.4}, "agreement_between_methods": "The three methods agree on the sign. They span 0.02 eV, or 6% of their mean size.", "parts_in_r²SCAN_eV": {"initial_state": 0.28, "screening": 0.04}, "alignment_and_images_included_in_r²SCAN_eV": 0.07, "reference_sites_in_r²SCAN": [{"is_this_atom's": true, "share": 0.25, "neighbours": "2 Ga at 1.88 to 2.15 Å and 2 Zn at 1.97 to 1.98 Å", "Bader_charge_e": -1.3, "shift_from_the_mean_eV": 0.07}, {"share": 0.25, "neighbours": "2 Ga at 1.89 to 1.90 Å and 2 Zn at 1.99 to 2.34 Å", "Bader_charge_e": -1.3, "shift_from_the_mean_eV": 0.27}, {"share": 0.25, "neighbours": "1 Zn at 1.98 Å and 3 In at 2.15 to 2.17 Å", "Bader_charge_e": -1.28, "shift_from_the_mean_eV": -0.24}, {"share": 0.25, "neighbours": "1 Ga at 1.94 Å and 3 In at 2.21 to 2.23 Å", "Bader_charge_e": -1.3, "shift_from_the_mean_eV": -0.1}]}, {"line": "Ga 2p", "atom": "Ga2", "which": "the Ga whose bonds the defect changes most, or one of several such, which is on or near a site of its own, 2.3 Å from the nearest part of the defect", "neighbours_in_r²SCAN": "4 O at 1.90 to 1.93 Å and 1 Se at 2.30 Å", "Bader_charge_in_r²SCAN_e": 1.8, "against": "the line of Ga in the perfect crystal", "shift_eV": {"r²SCAN": 0.07, "HSE06": 0.06, "PBEsol": 0.08}, "agreement_between_methods": "The three methods agree that it's within 0.1 eV of zero. They span 0.02 eV.", "parts_in_r²SCAN_eV": {"initial_state": 0.33, "screening": -0.26}, "alignment_and_images_included_in_r²SCAN_eV": 0.07, "reference_sites_in_r²SCAN": [{"neighbours": "5 O at 1.88 to 2.15 Å", "Bader_charge_e": 1.93}]}], "structure_in_r²SCAN": {"shape": "One Se lies on a 4-fold site of O, with 1 Ga at 2.30 Å, 3 In at 2.52 to 2.53 Å and 2 O at 2.97 to 2.98 Å. The site of O that holds Se is of kind 4 of 4, which has 1 Ga at 1.94 Å and 3 In at 2.21 to 2.23 Å in the perfect crystal.", "largest_force_eV_per_Å": 0.03, "triplet_above_the_closed_shell_at_this_structure_and_k_point_eV": 2.55, "nearest_and_most_shifted_atoms": {"columns": "atom, x, y and z (Å from the defect's middle), Bader charge (e), and initial-state shift (eV; Ga 2p, In 3d and O 1s) from its own site in the perfect crystal, or for one of the defect's own atoms from its reference", "rows": ["Se1 0.000 0.000 0.000 -0.83 –", "Ga2 -0.028 -0.019 -2.302 +1.80 +0.33", "In3 -1.773 0.993 1.494 +1.83 +0.17", "In4 -0.024 -2.039 1.488 +1.83 +0.17", "In5 1.756 1.010 1.523 +1.83 +0.15", "O6 -1.685 0.978 -2.243 -1.30 +0.05", "O7 0.017 -1.949 -2.249 -1.30 +0.04", "O8 1.633 0.931 -2.338 -1.29 +0.07", "O9 -0.031 1.954 2.379 -1.28 -0.06", "O10 1.680 -1.010 2.375 -1.28 -0.06", "O11 -1.738 -1.008 2.462 -1.30 -0.02", "O12 -1.698 2.838 0.146 -1.31 -0.09", "O13 1.612 -2.890 0.128 -1.31 -0.10", "O14 -1.645 -2.888 0.254 -1.28 -0.10", "O15 -3.329 0.019 0.265 -1.28 -0.07", "O16 1.705 2.857 0.300 -1.28 -0.10", "O17 0.017 0.011 -4.200 -1.31 +0.28", "O18 -3.407 1.938 2.432 -1.30 +0.17", "O19 -1.640 2.905 -4.047 -1.30 -0.21", "O20 1.702 -2.869 -4.059 -1.30 -0.20", "O21 1.576 2.843 -4.169 -1.30 -0.19", "O22 3.257 -0.055 -4.185 -1.30 -0.19"]}, "primitive_cell_Å": ["6.6346 0.0248 0.0275", "-1.6479 2.8543 0.0000", "1.6985 0.9806 8.6074"], "supercell_matrix": [[-2, -3, 1], [0, 3, -1], [-1, -3, -1]], "nearest_image_Å": 13.2}, "run_times": ["r²SCAN relaxation in VASP, with core levels and a triplet's single point (168 atoms): 3,029 s on 16 vCPUs (AMD EPYC).", "r²SCAN relaxation of the perfect cell in VASP, with core levels (168 atoms): 1,183 s on 16 vCPUs (AMD EPYC).", "r²SCAN single point in VASP, and its Bader charges in critic2, 2 runs (168 atoms): 760 to 891 s each on 16 vCPUs (AMD EPYC, Intel Xeon).", "r²SCAN single points without a core hole and with each, in VASP, from a semilocal warm-up, 4 runs (168 atoms): 829 to 4,280 s each on 16 vCPUs (AMD EPYC, Intel Xeon).", "HSE06 single point without a core hole, in VASP, from a semilocal warm-up, 2 runs (168 atoms): 2,629 to 3,777 s each on 16 vCPUs (AMD EPYC, Intel Xeon).", "HSE06 single point with a core hole, in VASP, from a semilocal warm-up, 10 runs (168 atoms): 2,149 to 3,736 s each on 16 vCPUs (AMD EPYC, Intel Xeon).", "PBEsol single points without a core hole and with each, in VASP, from a semilocal warm-up, 4 runs (168 atoms): 487 to 3,202 s each on 16 vCPUs (AMD EPYC, Intel Xeon).", "PBEsol single point without a core hole, in VASP, from a semilocal warm-up (168 atoms): 293 s on 16 vCPUs (AMD EPYC)."]}